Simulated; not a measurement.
{"formula": "Pd6AuZn2", "space_group": "P4_2/mnm", "property": "electric field gradients and quadrupole couplings", "method": {"name": "r²SCAN", "program": "our DFT code", "known_error": "These runs use's own PAW data, which differ from the ground state's."}, "notes": ["The gradients are for atoms at rest. Vzz is the tensor's principal value of largest size. A coupling is the size of eQVzz/h, for the isotope's tabulated quadrupole moment Q (Stone, IAEA, INDC(NDS)-0833, 2021). A site's number counts its element's sites in the structure's order.", "Spin–orbit coupling is left out, which can move the gradients at and beside Au. In our tests it moved some heavy elements' by next to nothing, and Bi's in Bi₂Se₃ by over half."], "caution": "Some of these results are doubtful; see the notes after them.", "structure": {"cell": {"a": 8.207, "c": 3.972}, "sites": [["Pd", "4f", 0.3371, 0.3371, 0], ["Pd", "8i", 0.0023, 0.3331, 0], ["Au", "2a", 0, 0, 0], ["Zn", "4g", 0.3245, 0.6755, 0]], "relaxed_in": "r²SCAN", "starting_structure": "a calculated one from the Alexandria database"}, "values": {"sites": {"Pd1": {"Vzz_1e21_V_per_m2": 2.62, "asymmetry": 0.21, "isotope": "105Pd", "quadrupole_coupling_size_MHz": 41.7, "highest_NQR_line_MHz": 12.4}, "Pd2": {"Vzz_1e21_V_per_m2": 1.89, "asymmetry": 0.51, "isotope": "105Pd", "quadrupole_coupling_size_MHz": 30.1, "highest_NQR_line_MHz": 8.63}, "Au": {"Vzz_1e21_V_per_m2": -9.93, "asymmetry": 0.11, "Vzz_axis": "at right angles to c", "isotope": "197Au", "quadrupole_coupling_size_MHz": 131, "highest_NQR_line_MHz": 65.8}, "Zn": {"Vzz_1e21_V_per_m2": -0.79, "asymmetry": 0.34, "isotope": "67Zn", "quadrupole_coupling_size_MHz": 2.34, "highest_NQR_line_MHz": 0.686}}}, "ground_state": {"method": "r²SCAN", "program": "our DFT code", "energy_above_hull_meV_per_atom": 24, "magnetic_order": "none"}, "notes_on_the_results": {"notes": ["Among the atoms of Au, Vzz lies along 2 different directions.", "By Löwdin's projections in our DFT code, Au's d orbitals hold 9.74 electrons, and dxy + dx²−y² − (dxz + dyz)/2 − dz² is +0.01, with z along the axis of Vzz. These counts move charge from anions to cations, so they compare only between sites with like neighbours, and to about 0.03 electron. A positive imbalance makes Vzz more positive, but uneven p orbitals, which aren't counted, often outweigh it.", "The gradient at Pd1 and Pd2 is what is left of large parts that cancel. In our repeats of gradients over 0.3 × 10²¹ V/m² that passed our other checks, our DFT code's and VASP's sizes differed by over a quarter at 3 of 36 sites of Pd.", "The gradient at Au is less sure than the known error says. Those of linear gold(I) were 11 to 38% too small, and those of square-planar gold(III) up to 1.9 mm/s off, most of all where the measured one is near zero.", "At Pd1, Pd2 and Zn, a coarser mesh of k-points may change the gradient by up to a quarter, or by 0.04 × 10²¹ V/m² where it is small."]}, "run_times": {"this_property": ["Our DFT code, r²SCAN single point with electric field gradients (18 atoms, 704 k-points): 69 s on 4 vCPUs (Intel Xeon).", "Our DFT code, r²SCAN single point with electric field gradients on a coarser k-mesh as a check (18 atoms, 350 k-points): 63 s on 4 vCPUs (Intel Xeon).", "Our DFT code, r²SCAN single point (18 atoms, 350 k-points): 20 s on 16 vCPUs (AMD EPYC).", "Together these used 14 vCPU-minutes."]}}